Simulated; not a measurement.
{"formula": "AgAm2Cl8", "space_group": "C2/m", "property": "relaxed structure and formation energy", "method": {"name": "r²SCAN+rVV10", "program": "dft", "known_error": "On compounds of Pa to Cm in our tests, with or without rVV10, it missed over 50 measured formation enthalpies by 0.07 to 0.08 eV per atom and 147 volumes by 2.2% on average."}, "notes": ["DFT took every step of the relaxation. No distortion of lower symmetry was looked for, except any that an order of spins or orbitals brings, so the crystal may be unstable against one.", "The values with spin–orbit coupling rest on a further run, with no atom moved and the spins started along c. All the others leave it out. With Pa to Cm we haven't tested the coupling's effect on the formation energy against measurement, and it can differ much between functionals and between programs.", "The hull is built from a list of measured and predicted phases of these elements, in the same method. Most of those were relaxed by a learned potential and then loosely by DFT, which in a few left the potential's cell as it was.", "In our tests the cohesive energies of 22 transition metals missed by 0.4 eV per atom on average, and a compound carries its elements' errors in proportion.", "In our tests the cohesive energies of Th to Cm missed by up to 1 eV per atom.", "The density takes Am's mass number as 243.", "A label such as Cl1 counts that element's sites, in the structure's order.", "Nearly all the compounds of Am from which the hull is built are copies of like elements' compounds, so a missing competing phase is likelier than usual.", "A partly filled 5f shell has several states in r²SCAN, and a calculation can end in one that is up to 0.1 eV per atom above the lowest, with another gap and another ranking of the magnetic orders. In our tests against measurement, r²SCAN bound trivalent americium too weakly, by about 0.8 eV for each Am atom, and tetravalent by 0.4. So it can make americium divalent where it really isn't.", "The moments on americium are the spins alone, without the orbital moment. In trivalent americium, the usual kind, the orbital moment cancels the spin, so americium may really have no moment.", "Americium has no stable isotope, so this crystal is radioactive.", "r²SCAN puts the filled 5f levels of americium too high and the empty ones too low, which can close a gap, and then makes its magnetic order unreliable.", "Without a U, r²SCAN+rVV10 can turn an insulating oxide or halide with moments into a metal.", "r²SCAN+rVV10 can give a metal moments that are too large, or that the real one lacks, and can choose the wrong order."], "caution": "Some of these results are doubtful; see the notes after them.", "values": {"formation_energy_eV_per_atom": -1.876, "energy_above_hull_meV_per_atom": 28, "cohesive_energy_eV_per_atom": 3.59, "band_gap_eV": 0.0, "states_at_fermi_level_per_eV_per_atom": null, "unenhanced_sommerfeld_coefficient_mJ_per_K2_per_mol_of_atoms": null, "density_g_per_cm3": 5.6, "volume_Å3_per_atom": 23.64, "magnetic_order": "ferrimagnetic", "kind_of_order_is_decided_in_this_method": false, "net_moment_μB_per_formula_unit": 11.0, "formation_energy_with_spin_orbit_eV_per_atom": -1.902, "band_gap_with_spin_orbit_eV": 0.0, "states_at_fermi_level_with_spin_orbit_per_eV_per_atom": null, "dimensions_of_bonding": 3, "is_polar": false, "nearest_neighbours_Å": {"Ag–Cl": 2.55, "Am–Cl": 2.72}, "neighbours": {"Ag": "6 Cl (4 at 2.55 and 2 at 3.01 Å)", "Am": "9 Cl at 2.72 to 3.10 Å", "Cl1": "2 Am at 2.72 Å (94° apart)", "Cl2": "3 Am (2 at 2.87 and 1 at 3.10 Å) and 1 Ag at 3.01 Å", "Cl3": "3 Am (2 at 2.84 and 1 at 2.96 Å)", "Cl4": "2 Ag at 2.55 Å (103° apart) and 1 Am at 3.06 Å"}, "shortest_distances_of_other_pairs_Å": {"Ag–Ag": 3.99, "Am–Am": 3.99}, "lowest_mixture_of_other_formulas": [{"formula": "AmCl3", "space_group": "P6_3/m", "share_of_atoms": 0.727, "formation_energy_eV_per_atom": -2.402}, {"formula": "Ag3Cl5", "space_group": "C2/m", "share_of_atoms": 0.242, "formation_energy_eV_per_atom": -0.621, "structure_is_by_analogy": true}, {"formula": "Cl2", "space_group": "Cmce", "share_of_atoms": 0.03, "formation_energy_eV_per_atom": -0.207, "structure_is_from": "the Materials Project"}], "energy_above_that_mixture_meV_per_atom": 28}, "structure": {"cell": {"a": 17.318, "b": 3.992, "c": 7.607, "beta": 81.56}, "sites": [["Ag", "2a", 0, 0, 0], ["Am", "4i", 0.3158, 0, 0.7184], ["Cl", "4i", 0.0974, 0, 0.4552], ["Cl", "4i", 0.1725, 0, 0.0161], ["Cl", "4i", 0.2946, 0, 0.3393], ["Cl", "4i", 0.4835, 0, 0.8005]], "relaxed_in": "r²SCAN+rVV10", "before_relaxation": {"source": "a guess, made by putting other elements into another crystal's structure, with its cell estimated from like compounds, by learned potentials and a fit to DFT's volumes", "space_group": "C2/m", "cell": {"a": 19.024, "b": 3.874, "c": 7.822, "beta": 90.95}, "sites": [["Ag", "2a", 0, 0, 0], ["Am", "4i", 0.3377, 0, 0.6907], ["Cl", "4i", 0.1013, 0, 0.4941], ["Cl", "4i", 0.1538, 0, 0.0521], ["Cl", "4i", 0.271, 0, 0.3392], ["Cl", "4i", 0.4814, 0, 0.7922]]}}, "notes_on_the_results": {"notes": ["The crystal's relaxation moved far from the starting structure.", "Through its 6 Cl, Ag shares edges with 2 Ag and 4 Am, and corners with 2 Am. Through its 9 Cl, Am shares faces with 2 Am, edges with 2 Ag and 4 Am, and a corner with 1 Ag.", "The crystal's strongest bonds, judged by their lengths, formed layers before its relaxation, and now form a three-dimensional network. A bond that joins them, Am–Cl, has shortened from 4.53 to 3.10 Å.", "The formation energy is relative to fcc Ag, double hcp Am (antiferromagnetic in r²SCAN+rVV10, unlike the real metal) and Cl₂ molecules.", "Another structure of this formula, one built by analogy with a form of Ce₂AgCl₈, in space group C2/m too but with its atoms arranged differently, lies 8 meV per atom above the crystal.", "The magnetic order is undecided, since the lowest states are too close to rank with confidence.", "No value is given for the states at the Fermi level or the Sommerfeld coefficient, since the states vary too steeply with energy there for an average to describe them."]}, "run_times": {"relaxation_and_ground_state": ["r²SCAN+rVV10 single point (11 atoms, 36 k-points, spin-polarised): 2.4 min on 4 vCPUs (Intel Xeon).", "r²SCAN+rVV10 single point, 28 runs (spin-polarised): from 21 s (11 atoms, 96 k-points, light settings) to 19 min (44 atoms, 120 k-points) on 16 vCPUs (Intel Xeon), summing to 52 min.", "r²SCAN+rVV10 relaxation, unconverged (11 atoms, 144 k-points, spin-polarised, 30 steps): 16 min on 16 vCPUs (Intel Xeon).", "r²SCAN+rVV10 relaxation, 4 runs (spin-polarised): from 3.6 min (11 atoms, 150 k-points, 8 steps) to 2.8 h (44 atoms, 120 k-points, 6 steps) on 16 vCPUs (Intel Xeon), summing to 3.3 h.", "r²SCAN+rVV10 single point with band energies, 3 runs (11 atoms, 480 k-points, spin-polarised): from 2.6 min (bands at 43 k-points) to 3.8 min (bands at 282 k-points) on 16 vCPUs (Intel Xeon), summing to 9.7 min.", "r²SCAN+rVV10 single point with density of states (11 atoms, 80 k-points, 640-point k-mesh for the density of states, spin-polarised): 58 s on 16 vCPUs (Intel Xeon).", "r²SCAN+rVV10+SOC single point with density of states (11 atoms, 80 k-points, 640-point k-mesh for the density of states): 5.9 min on 16 vCPUs (Intel Xeon).", "Together these used 76 vCPU-hours."]}}